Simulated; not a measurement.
{"formula": "TiSnO3", "space_group": "P2_1/m", "property": "point defect", "of": {"defect": "In on Sn's site"}, "method": {"name": "HSE06 supercell at one k-point, with the atoms held where r²SCAN+rVV10 left them after a search in PBEsol, and corrected for its size", "program": "VASP 6.6.1, with our DFT code for the band gap and the permittivities, and pydefect 0.10.1 for the correction"}, "notes": ["Charges from +1 to −1 were calculated, in a supercell of 60 atoms whose images lie 9.6 Å apart. There, at one mean-value k-point, away from Γ, VASP relaxed eight defect structures with PBEsol, and then, with r²SCAN+rVV10, the best at each charge that the defect held. A relaxation stops, often at its first step in the second functional, once it is predicted to gain under 4 meV more in the first or 8 meV in the second, and that gain is counted. One that runs out of steps may have up to 50 meV left. The size correction (after Kumagai and Oba) uses a static permittivity of 11 to 38 by axis.", "VASP then ran HSE06 on three of the defect's structures and on the perfect cell, with the atoms held. Those are the states that were stable in r²SCAN or might become so, and the hybrid hasn't tested any other charge. The valence-band top is the perfect cell's highest level, moved by r²SCAN's step from its k-point to the true top, and the gap of 3.1 eV is HSE06's by our DFT code. These values leave out spin–orbit coupling, which hardly changes the ground state's gap.", "Only the nearest neighbours are listed, so longer bonds may be left out.", "In such a compound of Ti, HSE06's gap may be too wide as well as too narrow, and the levels' depths err with it.", "The remaining notes are on the crystal's structure and ground state.", "The gap in r²SCAN+rVV10 is typically 20 to 30% too narrow, by our tests."], "structure": {"cell": {"a": 6.151, "b": 3.658, "c": 6.702, "beta": 111.4}, "sites": [["Ti", "2e", 0.0178, 0.25, 0.1936], ["Sn", "2e", 0.4196, 0.25, 0.7225], ["O", "2e", 0.0532, 0.25, 0.902], ["O", "2e", 0.3091, 0.25, 0.3865], ["O", "2e", 0.8059, 0.25, 0.3269]], "relaxed_in": "r²SCAN+rVV10", "starting_structure": "a calculated one from the Alexandria database"}, "values": {"host_band_gap_eV": 3.09, "stable_charges": [1, -1], "further_charges_may_be_stable": true, "transition_levels": [{"charges": "+1/-1", "above_valence_band_eV": 1.33, "below_conduction_band_eV": 1.76}]}, "ground_state": {"method": "r²SCAN+rVV10", "program": "our DFT code", "energy_above_hull_meV_per_atom": 68, "magnetic_order": "none"}, "notes_on_the_results": {"notes": ["As the Fermi level rises through the gap, the defect's charge goes from +1 to −1. (+1/−1) lies 1.33 eV above the valence-band top and 1.76 eV below the conduction-band bottom. It takes more than one electron at once, but there the charge 0 lies 0.03 eV higher, so near that a negative U isn't shown.", "Counting from the valence-band top, the study from r²SCAN+rVV10's energies, in the same gap, has (+1/0) at 1.18 eV; (0/−1) at 1.25 eV.", "At a charge of −1, it has 5 O at 2.33 to 2.82 Å, where Sn had 5 O at 2.10 to 2.75 Å. At a charge of +1, it has 5 O at 2.05 to 2.31 Å, where Sn had 3 O at 2.10 to 2.25 Å, and lies 0.4 Å off the site.", "The remaining notes are on the crystal's structure and ground state.", "Another structure of this formula, one from the Materials Project in space group R-3, lies 41 meV per atom below the crystal."], "on_the_method": {"known_error": "Twenty donors' levels were 0.13 eV from measured ones on average, but the eight deeper than 0.1 eV were 0.3 off and the worst 1.2."}}, "run_times": {"this_property": ["Our DFT code, r²SCAN single point, 2 runs (10 atoms): 5 s (80 k-points) and 7 s (270 k-points) on 4 vCPUs (AMD EPYC).", "Our DFT code, r²SCAN single point with band energies, 2 runs (10 atoms, 80 k-points): 5 s (bands at 19 k-points) and 9 s (bands at 138 k-points) on 4 vCPUs (AMD EPYC).", "Our DFT code, HSE06 single point with band energies (10 atoms, 80 k-points, bands at 5 k-points): 61 s on 16 vCPUs (AMD EPYC).", "Our DFT code, r²SCAN single point with band energies (10 atoms, 128 k-points, bands at 4 k-points): 8 s on 4 vCPUs (AMD EPYC).", "Our DFT code, r²SCAN DFPT Γ-point phonons, permittivity and Born charges with their ground state (10 atoms, 96 k-points, further k-points of its own for the field's response): 33 s on 16 vCPUs (Intel Xeon).", "pydefect, finite-size charge corrections, 9 runs: 2 to 3 s each on 4 vCPUs, summing to 23 s.", "Its runs, timed or not, include those on the perfect crystal, and the semilocal search for the defect's structures."]}}